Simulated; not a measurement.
{"formula": "PbTe", "space_group": "P6_3/mmc", "property": "spin–orbit splittings at the band edges", "method": {"name": "r²SCAN with spin–orbit coupling", "program": "dft", "known_error": "In our tests on 11 semiconductors with no atom heavier than tellurium, r²SCAN's split-off energies were typically 5% under the measured ones (in Carrier and Wei, arXiv:cond-mat/0403409), while its gaps are usually too narrow, and its spin splittings have had only one test against measurement (Sakano et al., arXiv:1205.3005)."}, "notes": ["The bands, and so the gap, were made self-consistent with spin–orbit coupling, with no atom moved.", "The crystal has an inversion, which with time reversal keeps every level twofold, so no band's spins are split.", "The remaining notes are on the crystal's structure and ground state.", "The ground state's two gaps alone don't show whether spin–orbit coupling has inverted the bands.", "Without spin–orbit coupling, the gap in r²SCAN+rVV10 of a compound of Pb, Bi or Po can be far wider than the real one, as it is in PbTe and Bi₂Te₃.", "With spin–orbit coupling a gap in r²SCAN+rVV10 is usually too narrow, unless the bands are inverted, so it needn't be nearer the real one than the gap without."], "caution": "Some of these results are doubtful; see the notes after them.", "values": {"r²SCAN_gap_without_the_coupling_eV": 1.33, "r²SCAN_gap_with_the_coupling_eV": 0.34, "valence_top_at": "H", "conduction_bottom_at": "H", "valence_spin_splitting_meV": 0, "valence_spin_splitting_coefficient_α_eV_Å": 0, "conduction_spin_splitting_meV": 0, "conduction_spin_splitting_coefficient_α_eV_Å": 0}, "measured": ["Measured on PbTe (phase not stated): band gap 0.3 eV (300 K, direct, at L point).", "Measured on PbTe (phase not stated): band gap 0.31 eV (298 K, direct, at L point).", "Measured on PbTe (cubic, Fm-3m): band gap 0.31 eV (298 K)."], "structure": {"cell": {"a": 5.467, "c": 6.524}, "sites": [["Pb", "2c", "1/3", "2/3", 0.25], ["Te", "2d", "1/3", "2/3", 0.75]], "relaxed_in": "r²SCAN+rVV10", "starting_structure": "a calculated one from the Alexandria database"}, "ground_state": {"method": "r²SCAN+rVV10", "program": "dft", "energy_above_hull_meV_per_atom": 171, "magnetic_order": "none"}, "notes_on_the_results": {"notes": ["In so narrow a gap the coupling may have inverted the bands, which this calculation doesn't check.", "Without the coupling, neither edge is a threefold level that lies clear of the other bands, so no split-off energy is given.", "The remaining notes are on the crystal's structure and ground state.", "The crystal lies 171 meV per atom above another structure of this formula, a measured one (COD 9011358) in space group Fm-3m."]}, "run_times": {"this_property": ["r²SCAN single point, 2 runs (4 atoms): 3 s (100 k-points) and 5 s (294 k-points) on 4 vCPUs (AMD EPYC).", "r²SCAN single point with band energies, 4 runs (4 atoms, 100 k-points): from 3 s (bands at 12 k-points) to 6 s (bands at 60 k-points) on 4 vCPUs (AMD EPYC), summing to 17 s.", "r²SCAN+SOC single point with band energies (4 atoms, 100 k-points, with a search for the band edges over many further k-points): 3 s on 16 vCPUs (AMD EPYC).", "Together these used 2.5 vCPU-minutes."]}}